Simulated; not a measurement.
{"formula": "Na4PbO4", "space_group": "P-1", "property": "point defect", "of": {"defect": "C on O's site", "site": ["O", "2i", 0.3419, 0.348, 0.9734]}, "method": {"name": "r²SCAN supercell at one k-point, searched from several starting structures in PBEsol, corrected for its size, and set against HSE06's band edges", "program": "VASP 6.6.1, with our DFT code for the band edges and the permittivity, and pydefect 0.10.1 for the correction", "known_error": "Twenty-four acceptors' levels were 0.26 eV from measured ones on average, and mostly too deep; formation energies were 0.5 eV off for Schottky and Frenkel pairs, nearly all in halides, and a like calculation of neutral oxygen vacancies was 0.8 eV off."}, "notes": ["The remaining notes are on the crystal's structure and ground state.", "The gap in r²SCAN is typically 20 to 30% too narrow, by our tests."], "caution": "Some of these results are doubtful; see the notes after them.", "values": {"stable_charges": null, "transition_levels": null, "formation_energy_with_fermi_level_at_valence_band_top_eV": null, "formation_energy_with_fermi_level_in_mid_gap_eV": null}, "structure": {"cell": {"a": 5.931, "b": 5.936, "c": 8.965, "alpha": 70.93, "beta": 82.49, "gamma": 68.76}, "sites": [["Na", "2i", 0.2214, 0.1121, 0.2054], ["Na", "2i", 0.2357, 0.9808, 0.5677], ["Na", "2i", 0.2461, 0.564, 0.4086], ["Na", "2i", 0.2518, 0.7481, 0.9949], ["Pb", "2i", 0.225, 0.3389, 0.7709], ["O", "2i", 0.0107, 0.1155, 0.8041], ["O", "2i", 0.0147, 0.685, 0.6225], ["O", "2i", 0.3419, 0.348, 0.9734], ["O", "2i", 0.4915, 0.1996, 0.6146]], "relaxed_in": "r²SCAN", "starting_structure": "a calculated one from the Materials Project"}, "ground_state": {"method": "r²SCAN", "program": "our DFT code", "energy_above_hull_meV_per_atom": 22, "magnetic_order": "none"}, "notes_on_the_results": {"notes": ["Charges from +4 to −2 were calculated, in a supercell of 54 atoms whose images lie 9.8 Å apart. There, at one mean-value k-point, away from Γ, VASP relaxed 30 defect structures with PBEsol, and then, with r²SCAN, the best at each charge that the defect held. A relaxation stops, often at its first step in the second functional, once it is predicted to gain under 4 meV more in the first or 8 meV in the second, and that gain is counted. One that runs out of steps may have up to 50 meV left. The size correction (after Kumagai and Oba) uses a static permittivity of 6.7 to 8.5 by axis. Of three sites it is on the one that is lowest at a charge of −2, by 0.71 and 0.75 eV in PBEsol. Its other charges were started only there, and on another site its levels may differ. Of the four sites that O has, only three were calculated.", "The band edges are HSE06's, by our DFT code, 2.8 eV apart. Aligned by the mean electrostatic potential, HSE06's valence-band top lies 0.70 eV below r²SCAN's, and its conduction-band bottom 0.30 eV above r²SCAN's, whose gap is 1.82 eV with the supercell's settings. These values leave out spin–orbit coupling, which hardly changes the ground state's gap. Unless it is said below, a deep level stays put while those edges move, so its depth changes by that edge's shift.", "The defect's levels aren't settled, since at a charge of +4 and 0 the whole cell rearranged. Started from the same rearrangement, the perfect supercell gains nothing that matters in PBEsol, so the rearrangement is the defect's own, and reaches too far for this cell.", "The study goes on without counting those runs of the defect, so none of the numbers below is settled. As the Fermi level rises through the gap, the defect's charge goes from +3 to +2, then +1, then 0. (+3/+2) lies 0.17 eV above the valence-band top and 2.65 eV below the conduction-band bottom. (+2/+1) lies 0.77 eV above the valence-band top and 2.05 eV below the conduction-band bottom. (+1/0) lies 1.62 eV above the valence-band top and 1.20 eV below the conduction-band bottom.", "At a charge of 0, it has 1 O at 1.19 Å, where O had 1 Pb at 2.05 Å and 3 Na at 2.30 Å (of which 3 Na are now 2.62 to 2.74 Å away and 1 Pb is now 2.60 Å away), and lies 0.8 Å off the site, and one O atom has moved 1.7 Å towards the defect's site. At a charge of +1, with one unpaired electron and 72% of the atoms' spin on four O and one Pb, it has 1 O at 1.16 Å, where O had 1 Pb at 2.05 Å and 3 Na at 2.30 Å (of which 3 Na are now 2.92 to 5.37 Å away and 1 Pb is now 2.97 Å away), and lies 2.8 Å off the site, and one O atom has moved 1.2 Å off its site. At a charge of +2, with two unpaired electrons and 87% of the atoms' spin on six O and two Pb, it has 1 O at 1.15 Å, where O had 1 Pb at 2.05 Å and 3 Na at 2.30 Å (of which 3 Na are now 3.04 to 5.48 Å away and 1 Pb is now 3.08 Å away), and lies 2.9 Å off the site, and one O atom has moved 1.1 Å off its site. At a charge of +3, with one unpaired electron and 64% of the atoms' spin on three O, it has 1 O at 1.15 Å, where O had 1 Pb at 2.05 Å and 3 Na at 2.30 Å (of which 3 Na are now 2.81 to 5.17 Å away and 1 Pb is now 3.02 Å away), and lies 2.6 Å off the site, and one O atom has moved 0.9 Å off its site.", "Formation energy, not settled: 5.37 eV with the Fermi level in mid-gap (3.02 eV at the valence-band top and 5.58 eV at the conduction-band bottom), under the conditions of growth that favour the defect most, with chemical potentials, counted from the elements at 0 K, of −3.72 eV for C and −1.71 eV for O, in equilibrium with solid Na₂PbO₃ from the Materials Project, solid Na₆PbO₅ from the Materials Project, solid Na₂CO₃ from the Materials Project and solid Na₆Pb₂O₅ (structure by analogy). These energies put the crystal 22 meV per atom above its competing phases of other formulas, which is within the functional's error, so it is taken as level with them, which narrows the chemical potentials' range or fixes them.", "At a charge of 0 the defect can capture a hole from the valence-band top, which frees 1.62 eV. Its luminescence isn't settled, since its levels aren't, so these numbers are only for information. The atoms then rearrange, by 15.8 amu^½ Å in mass-weighted distance, and give 0.63 eV to phonons, so the emission peaks at 0.99 eV. Of that relaxation, 0.35 eV is the correction for the cell's size, mostly for the ions' polarisation beyond it. The motion and its forces are only those within the cell. An atom moves by 1.5 Å or more, so that distance is too long if a like site lies nearer. By the forces that set off that motion, the phonons' mean energy is 43 meV, and so the Huang–Rhys factor is 15. That makes the band 0.39 eV wide at half its height in the cold, and 0.47 eV at 300 K. The two states' parabolas cross 0.39 eV up, which is the classical barrier to capture without light. Any error in HSE06's gap passes into these energies.", "At a charge of +4 and 0 at least one starting structure didn't settle, or rearranged the whole cell, and is left out. That near the valence-band top, and at so high a charge, (+3/+2) may not lie in the gap at all, given the error of the correction for the cell's size.", "These further numbers aren't settled. States at a charge of +4 and 0 aren't counted, since the whole cell rearranged. If they are counted, then by r²SCAN's own states, at +4, +3, +2, +1, 0, −1 and −2, (+4/0) lies 0.06 eV above the valence-band top. The formation energy in mid-gap is then 3.13 eV, under the conditions of growth that favour the defect most.", "Each charge's spin was chosen at a k-point that splits degenerate levels, and in PBEsol unless another came close there, so a higher one may be the true one. At a charge of +1, +2 and +3 it has moved so far that it is really an interstitial beside a vacancy. Only the nearest neighbours are listed, so longer bonds may be left out.", "The remaining notes are on the crystal's structure and ground state.", "Learned potentials relaxed some other structures of this formula and put them higher, and DFT didn't calculate them, so one may still be lower."]}, "run_times": {"this_property": ["Our DFT code, r²SCAN single point (18 atoms, 32 k-points): 19 s on 4 vCPUs (AMD EPYC).", "Our DFT code, HSE06 single point (18 atoms, 32 k-points): 1.8 min on 16 vCPUs (AMD EPYC).", "Our DFT code, r²SCAN single point with band energies (18 atoms, 75 k-points, bands at 4 k-points): 8 s on 16 vCPUs (AMD EPYC).", "Our DFT code, r²SCAN DFPT Γ-point phonons, permittivity and Born charges with their ground state (18 atoms, 60 k-points, further k-points of its own for the field's response): 94 s on 16 vCPUs (AMD EPYC).", "pydefect, finite-size charge corrections, 33 runs: 2 to 3 s each on 4 vCPUs, summing to 88 s.", "Its runs, timed or not, include those on the perfect crystal, and any on an element, but not those behind its hull of competing phases."]}}